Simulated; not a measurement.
{"formula": "La3CuSnSe7", "space_group": "P6_3", "property": "phonon spectrum", "method": {"name": "harmonic phonons by finite displacements in r²SCAN+rVV10", "program": "The DFT code for the forces and phonopy 4.13 for the interpolation, with our own scripts for the force constants and sums", "known_error": "In our tests of r²SCAN on insulators without moments, the highest optical frequency at Γ, without any longitudinal shift, was typically 1.3% from the measured one (91 crystals) and the entropy at 298 K 1.2% (62), with nine in ten within about 6 and 4%, but one soft polar mode was 30% too low."}, "notes": ["The force constants are from frozen waves at 4 distinct wavevectors, on a superlattice that is at least 12 Å across.", "The LO–TO splitting is from Born charges and ε∞ found by perturbation theory with r²SCAN.", "The optical frequencies at Γ are without the shift of the longitudinal modes.", "The sums over the modes are given whether or not the crystal survives to each temperature, and leave out anharmonicity and thermal expansion.", "An instability between the calculated wavevectors could be missed, as could a weak one to a uniform strain.", "The Debye temperature is that of a Debye spectrum with the same mean frequency, and can lie far from the usual one, which rests on the sound waves.", "The dispersion's lines are in the reciprocal axes of the conventional cell, and run from Γ up to the wave that doubles the primitive cell. A point with * is interpolated, which is least sure for the lowest branches, and can make a real mode imaginary. At ζ = 0 the longitudinal modes have their shift for that direction.", "The values leave out spin–orbit coupling.", "The remaining notes are on the crystal's structure and ground state.", "r²SCAN+rVV10 puts Cu's and Ag's filled d levels too high, so such a compound's gap is typically 0.6 to 1.1 eV too narrow, and can close."], "structure": {"cell": {"a": 10.719, "c": 6.313}, "sites": [["La", "6c", 0.1372, 0.3561, 0], ["Cu", "2a", 0, 0, 0.4624], ["Sn", "2b", "1/3", "2/3", 0.5805], ["Se", "2b", "1/3", "2/3", 0.1865], ["Se", "6c", 0.0858, 0.5702, 0.7452], ["Se", "6c", 0.099, 0.2532, 0.475]], "relaxed_in": "r²SCAN+rVV10", "starting_structure": "a calculated one from the Materials Project"}, "values": {"has_imaginary_modes": false, "highest_frequency_cm-1": 269, "optical_frequencies_at_gamma_cm-1": [39, 55, 60, 60, 60, 62, 62, 66, 66, 67, 70, 70, 76, 80, 80, 82, 82, 88, 89, 89, 93, 93, 96, 96, 107, 107, 112, 112, 115, 118, 118, 122, 122, 122, 122, 125, 125, 131, 131, 131, 131, 134, 139, 152, 152, 152, 154, 157, 157, 165, 170, 174, 177, 180, 180, 182, 182, 199, 200, 221, 221, 221, 221, 231, 231, 240, 240, 263, 264], "highest_longitudinal_frequency_at_gamma_cm-1": 269, "frequencies_at_zone_boundary_cm-1": {"M": [33, 35, 38, 38, 52, 54, 57, 58, 59, 62, 65, 68, 70, 71, 74, 75, 78, 80, 85, 85, 88, 89, 90, 93, 96, 97, 100, 104, 105, 107, 109, 111, 117, 117, 120, 120, 122, 123, 124, 126, 128, 132, 132, 133, 134, 136, 148, 150, 151, 154, 157, 165, 172, 173, 176, 180, 182, 184, 185, 198, 198, 199, 221, 222, 222, 222, 231, 239, 240, 242, 263, 263], "L": [47, 47, 49, 49, 55, 55, 56, 56, 62, 62, 68, 68, 71, 71, 75, 75, 80, 80, 86, 86, 88, 88, 95, 95, 97, 97, 102, 102, 110, 110, 113, 113, 118, 118, 121, 121, 124, 124, 128, 128, 131, 131, 134, 134, 140, 140, 149, 149, 154, 154, 162, 162, 170, 170, 174, 174, 182, 182, 185, 185, 203, 203, 221, 221, 221, 221, 235, 235, 235, 235, 265, 265], "A": [49, 49, 50, 50, 52, 52, 56, 56, 60, 60, 63, 63, 73, 73, 76, 76, 78, 78, 86, 86, 89, 89, 89, 89, 101, 101, 102, 102, 109, 109, 111, 111, 116, 116, 124, 124, 124, 124, 128, 128, 134, 134, 139, 139, 142, 142, 154, 154, 155, 155, 162, 162, 169, 169, 173, 173, 180, 180, 182, 182, 204, 204, 221, 221, 221, 221, 235, 235, 235, 235, 266, 266]}, "dispersion_cm-1": {"(ζ, 0, 0)": {"ζ = 0": [0, 0, 0, 39, 55, 60, 60, 60, 62, 62, 66, 66, 67, 70, 70, 76, 80, 80, 82, 82, 88, 89, 90, 93, 93, 96, 97, 107, 109, 112, 112, 115, 118, 118, 122, 122, 122, 124, 125, 125, 131, 131, 131, 134, 134, 139, 152, 152, 152, 154, 157, 165, 170, 171, 174, 177, 180, 180, 182, 199, 200, 205, 221, 221, 221, 222, 231, 240, 240, 242, 263, 264], "ζ = 1/4*": [20, 20, 33, 41, 52, 54, 57, 58, 60, 62, 66, 69, 69, 71, 72, 76, 80, 81, 83, 84, 88, 89, 89, 93, 95, 97, 99, 105, 107, 110, 111, 113, 116, 117, 119, 121, 123, 124, 124, 127, 130, 131, 132, 133, 135, 137, 149, 150, 151, 154, 157, 165, 171, 173, 175, 180, 181, 181, 183, 199, 199, 202, 221, 221, 221, 222, 231, 239, 240, 242, 263, 263], "ζ = 1/2": [33, 35, 38, 38, 52, 54, 57, 58, 59, 62, 65, 68, 70, 71, 74, 75, 78, 80, 85, 85, 88, 89, 90, 93, 96, 97, 100, 104, 105, 107, 109, 111, 117, 117, 120, 120, 122, 123, 124, 126, 128, 132, 132, 133, 134, 136, 148, 150, 151, 154, 157, 165, 172, 173, 176, 180, 182, 184, 185, 198, 198, 199, 221, 222, 222, 222, 231, 239, 240, 242, 263, 263]}, "(ζ, ζ, 0)": {"ζ = 0": [0, 0, 0, 39, 55, 60, 60, 60, 62, 62, 66, 66, 67, 70, 70, 76, 80, 80, 82, 82, 88, 89, 90, 93, 93, 96, 97, 107, 109, 112, 112, 115, 118, 118, 122, 122, 122, 124, 125, 125, 131, 131, 131, 134, 134, 139, 152, 152, 152, 154, 157, 165, 170, 171, 174, 177, 180, 180, 182, 199, 200, 205, 221, 221, 221, 222, 231, 240, 240, 242, 263, 264], "ζ = 1/3*": [34, 41, 43, 43, 47, 47, 55, 56, 62, 62, 68, 68, 70, 71, 76, 76, 76, 80, 85, 85, 88, 88, 92, 92, 99, 99, 99, 100, 106, 106, 108, 112, 112, 119, 119, 120, 122, 122, 123, 128, 129, 129, 131, 133, 133, 137, 149, 149, 151, 156, 156, 165, 170, 173, 176, 181, 181, 186, 193, 193, 198, 198, 221, 221, 222, 222, 231, 240, 240, 240, 263, 263], "ζ = 1/2": [33, 35, 38, 38, 52, 54, 57, 58, 59, 62, 65, 68, 70, 71, 74, 75, 78, 80, 85, 85, 88, 89, 90, 93, 96, 97, 100, 104, 105, 107, 109, 111, 117, 117, 120, 120, 122, 123, 124, 126, 128, 132, 132, 133, 134, 136, 148, 150, 151, 154, 157, 165, 172, 173, 176, 180, 182, 184, 185, 198, 198, 199, 221, 222, 222, 222, 231, 239, 240, 242, 263, 263]}, "(0, 0, ζ)": {"ζ = 0": [0, 0, 0, 41, 55, 60, 60, 62, 62, 64, 66, 66, 67, 70, 70, 76, 80, 80, 82, 82, 89, 89, 89, 93, 93, 96, 96, 107, 107, 112, 115, 118, 118, 119, 122, 122, 122, 125, 125, 129, 131, 131, 131, 131, 134, 150, 152, 152, 152, 157, 157, 163, 166, 170, 174, 180, 180, 181, 182, 182, 200, 201, 221, 221, 221, 221, 231, 231, 240, 240, 264, 269], "ζ = 1/4*": [28, 28, 43, 49, 55, 55, 57, 58, 58, 63, 64, 69, 69, 71, 73, 74, 74, 78, 83, 84, 88, 90, 92, 97, 98, 100, 101, 107, 107, 112, 113, 114, 115, 115, 117, 121, 122, 125, 126, 128, 132, 135, 136, 138, 138, 146, 152, 152, 155, 155, 158, 164, 167, 170, 174, 177, 180, 181, 182, 182, 201, 203, 221, 221, 221, 221, 232, 233, 238, 238, 264, 268], "ζ = 1/2": [49, 49, 50, 50, 52, 52, 56, 56, 60, 60, 63, 63, 73, 73, 76, 76, 78, 78, 86, 86, 89, 89, 89, 89, 101, 101, 102, 102, 109, 109, 111, 111, 116, 116, 124, 124, 124, 124, 128, 128, 134, 134, 139, 139, 142, 142, 154, 154, 155, 155, 162, 162, 169, 169, 173, 173, 180, 180, 182, 182, 204, 204, 221, 221, 221, 221, 235, 235, 235, 235, 266, 266]}}, "density_of_states": {"bin_width_cm-1": 20, "percent_of_modes": [0, 2, 9, 13, 12, 12, 15, 7, 7, 7, 2, 11, 0, 3]}, "mean_frequency_cm-1": 130, "mean_frequency_by_element_cm-1": {"La": 103, "Cu": 131, "Sn": 148, "Se": 139}, "debye_temperature_of_the_mean_frequency_K": 250, "widest_gap_cm-1": 21, "branch_groups": [{"branches": 62, "range_cm-1": [0, 205], "kinetic_energy_percent": {"Se": 59, "La": 29}}, {"branches": 4, "range_cm-1": [221, 222], "kinetic_energy_percent": {"Cu": 54, "Se": 43}}, {"branches": 4, "range_cm-1": [231, 242], "kinetic_energy_percent": {"Se": 57, "Sn": 39}}, {"branches": 2, "range_cm-1": [263, 269], "kinetic_energy_percent": {"Se": 55, "Sn": 44}}], "zero_point_energy_meV_per_atom": 24.2, "vibrational_free_energy_meV_per_atom": {"50 K": 23, "100 K": 18, "200 K": -7, "298 K": -43, "600 K": -198, "1000 K": -463}, "vibrational_entropy_J_per_K_mol_atoms": {"50 K": 5.8, "100 K": 15.9, "200 K": 30.5, "298 K": 39.9, "600 K": 57.0, "1000 K": 69.7}, "isochoric_heat_capacity_J_per_K_mol_atoms": {"50 K": 10.4, "100 K": 18.5, "200 K": 22.9, "298 K": 24.0, "600 K": 24.7, "1000 K": 24.9}, "isochoric_specific_heat_at_298_K_J_per_g_K": 0.25, "mean_on_site_force_constant_N_per_m": {"La": 101, "Cu": 85, "Sn": 206, "Se": 104}, "rms_displacement_along_one_axis_at_298_K_Å": {"La": 0.096, "Cu": 0.132, "Sn": 0.099, "Se": 0.099}, "rms_displacement_along_one_axis_at_0_K_Å": {"La": 0.038, "Cu": 0.053, "Sn": 0.038, "Se": 0.044}, "rms_displacement_by_axis_at_298_K_Å": {"La": {"c": 0.104, "perpendicular to c": 0.092}, "Cu": {"c": 0.178, "perpendicular to c": 0.102}, "Sn": {"c": 0.085, "perpendicular to c": 0.105}, "Se": {"c": 0.104, "perpendicular to c": 0.097}}}, "ground_state": {"method": "r²SCAN+rVV10", "program": "dft", "energy_above_hull_meV_per_atom": 0, "magnetic_order": "none"}, "notes_on_the_results": {"notes": ["The zone's boundary is listed only where a wave doubles the cell. The softest mode there has 45% of its kinetic energy on La, 41% on Se and 12% on Sn, and moves the atoms mostly perpendicular to c. La moves furthest."]}, "run_times": {"this_property": ["r²SCAN+rVV10 single point, 110 runs: from 26 s (24 atoms, 72 k-points) to 2.4 min (48 atoms, 36 k-points) on 16 vCPUs (AMD EPYC), summing to 2.9 h.", "r²SCAN DFPT permittivity and Born charges with their ground state (24 atoms, 45 k-points, further k-points of its own for the field's response): 12 min on 4 vCPUs (Intel Xeon Platinum 8259CL).", "phonopy, phonon spectrum and thermal properties from given force constants (24 atoms): 4 s on 4 vCPUs (AMD EPYC).", "phonopy, phonon density of states from given force constants (24 atoms): 2 s on 4 vCPUs (AMD EPYC).", "phonopy, phonon dispersion from given force constants (24 atoms): 1 s on 4 vCPUs (AMD EPYC).", "Together these used 47 vCPU-hours."]}}